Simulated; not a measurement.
{"formula": "CeAuBr6", "space_group": "C2/m", "property": "electric field gradients and quadrupole couplings", "method": {"name": "r²SCAN+rVV10", "program": "dft", "known_error": "These runs use the DFT code's usual PAW data, as the ground state did."}, "notes": ["The gradients are for atoms at rest. Vzz is the tensor's principal value of largest size. A coupling is the size of eQVzz/h, for the isotope's tabulated quadrupole moment Q (Stone, IAEA, INDC(NDS)-0833, 2021). A site's number counts its element's sites in the structure's order.", "Spin–orbit coupling is left out, which can move the gradients at and beside Ce and Au. In our tests it moved some heavy elements' by next to nothing, and Bi's in Bi₂Se₃ by over half.", "The gradients are those of the magnetic state, whose order, uneven filling of the orbitals or slight distortion can give a site a gradient or an asymmetry that the structure's symmetry forbids. Where it makes a site's atoms differ, the largest is given. An NQR line leaves out the hyperfine field of that order, which would split it.", "The remaining notes are on the crystal's structure and ground state.", "r²SCAN leaves the 4f electron of trivalent Ce at the Fermi level, which can make an insulator a metal. A partly filled 4f shell has several states in r²SCAN, and a calculation can end in one that is up to 0.1 eV per atom above the lowest.", "Without a U, the gap in r²SCAN+rVV10 of a compound with moments on an open d shell can be several times too narrow.", "r²SCAN+rVV10 can choose the wrong magnetic order, or give one to a crystal that really has none."], "caution": "Some of these results are doubtful; see the notes after them.", "values": {"sites": {"Ce": {"Vzz_1e21_V_per_m2": null}, "Au": {"Vzz_1e21_V_per_m2": 2.06, "asymmetry": 0.44, "Vzz_axis": "along c", "isotope": "197Au", "quadrupole_coupling_size_MHz": 27.2, "highest_NQR_line_MHz": 14.0}, "Br1": {"Vzz_1e21_V_per_m2": 5.8, "asymmetry": 0.42, "isotope": "79Br", "quadrupole_coupling_size_MHz": 43.3, "highest_NQR_line_MHz": 22.2}, "Br2": {"Vzz_1e21_V_per_m2": 38.5, "asymmetry": 0.47, "isotope": "79Br", "quadrupole_coupling_size_MHz": 287, "highest_NQR_line_MHz": 149}}}, "structure": {"cell": {"a": 6.876, "b": 11.236, "c": 6.899, "beta": 99.72}, "sites": [["Ce", "2a", 0, 0, 0], ["Au", "2c", 0, 0, 0.5], ["Br", "4i", 0.3567, 0, 0.2379], ["Br", "8j", 0.1414, 0.1657, 0.7417]], "relaxed_in": "r²SCAN+rVV10", "starting_structure": "a calculated one from the Alexandria database"}, "ground_state": {"method": "r²SCAN+rVV10", "program": "dft", "energy_above_hull_meV_per_atom": 90, "magnetic_order": "antiferromagnetic"}, "notes_on_the_results": {"notes": ["In 10²¹ V/m², Vzz comes out as −11.1 (asymmetry 0.89) at Ce. That isn't given as a value, since the f shell may be partly filled, and this calculation can't be relied on for which of its orbitals are filled.", "By Löwdin's projections in the DFT code, Au's d orbitals hold 9.52 electrons, and dxy + dx²−y² − (dxz + dyz)/2 − dz² is +0.02, with z along the axis of Vzz. These counts move charge from anions to cations, so they compare only between sites with like neighbours, and to about 0.03 electron. A positive imbalance makes Vzz more positive, but uneven p orbitals, which aren't counted, often outweigh it.", "The gradient at Au is less sure than the known error says. Those of linear gold(I) were 11 to 38% too small, and those of square-planar gold(III) up to 1.9 mm/s off, most of all where the measured one is near zero.", "Where the asymmetry is near 1, Vzz's sign and axis say little.", "The remaining notes are on the crystal's structure and ground state.", "Its Ce comes out tetravalent, with no moment, which is doubtful in a compound without N, O, F or Cl: in our tests Ce was trivalent in all 30 such compounds that had a gap and a measured structure, though most of their formulas ask for that. So the real crystal, if it exists, may have moments on Ce, and then a narrower gap or none, whatever the method's usual error."]}, "run_times": {"this_property": ["r²SCAN+rVV10 single point with electric field gradients (16 atoms, 180 k-points, spin-polarised): 25 s on 16 vCPUs (Intel Xeon).", "r²SCAN+rVV10 single point (16 atoms, 180 k-points, spin-polarised): 1.8 min on 16 vCPUs (Intel Xeon).", "Together these used 35 vCPU-minutes."]}}